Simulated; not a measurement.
{"formula": "LaTiSbO6", "space_group": "Pna2_1", "property": "spin–orbit splittings at the band edges", "method": {"name": "r²SCAN with spin–orbit coupling", "program": "dft", "known_error": "In our tests on 11 semiconductors with no atom heavier than tellurium, r²SCAN's split-off energies were typically 5% under the measured ones (in Carrier and Wei, arXiv:cond-mat/0403409), while its gaps are usually too narrow, and its spin splittings have had only one test against measurement (Sakano et al., arXiv:1205.3005)."}, "notes": ["The bands, and so the gap, were made self-consistent with spin–orbit coupling, with no atom moved.", "Coordinates of k are in the reciprocal axes of the conventional cell.", "The remaining notes are on the crystal's structure and ground state.", "In a wide-gap oxide of Ti, V, Nb, Ta, Mo or W, the gap in r²SCAN is typically 0 to 15% below the measured edge of absorption, by our tests."], "values": {"r²SCAN_gap_without_the_coupling_eV": 3.2, "r²SCAN_gap_with_the_coupling_eV": 3.2, "valence_top_at": "Γ", "conduction_bottom_at": "near k = (0, 0.4, 0)", "valence_spin_splitting_meV": 0, "valence_spin_splitting_coefficient_α_eV_Å": "under 0.05", "conduction_spin_splitting_meV": 8}, "structure": {"cell": {"a": 10.937, "b": 5.492, "c": 7.552}, "sites": [["La", "4a", 0.0407, 0.0414, 0], ["Ti", "4a", 0.1458, 0.545, 0.2525], ["Sb", "4a", 0.1419, 0.5415, 0.7452], ["O", "4a", 0.0201, 0.2811, 0.2829], ["O", "4a", 0.0282, 0.2649, 0.7136], ["O", "4a", 0.1267, 0.6473, 0.4971], ["O", "4a", 0.1441, 0.4566, 0.0011], ["O", "4a", 0.2052, 0.8704, 0.1978], ["O", "4a", 0.2168, 0.8627, 0.8033]], "relaxed_in": "r²SCAN", "starting_structure": "a guess, made by putting other elements into another crystal's structure, and relaxing or resizing it with learned potentials"}, "ground_state": {"method": "r²SCAN", "program": "dft", "energy_above_hull_meV_per_atom": 0, "magnetic_order": "none"}, "notes_on_the_results": {"notes": ["Without the coupling, neither edge is a threefold level that lies clear of the other bands, so no split-off energy is given.", "Spins at the valence edge: the band's two branches lie within 1 meV of each other. Near Γ they have no splitting that is linear in k, or one with a coefficient under 0.05 eV Å. The fit gives about 0.006, which is too small to be resolved here.", "Spins at the conduction edge: the band's two branches lie 7.9 meV apart. The edge lies 0.119 Å⁻¹ from the zone-boundary point k = (0, 0.5, 0), where time reversal makes them meet, and 39 meV lower than the band there. That is more than the splitting, so the edge has been moved by something else, and no linear coefficient describes it."]}, "run_times": {"this_property": ["r²SCAN+SOC single point with band energies (36 atoms, 24 k-points, with a search for the band edges over many further k-points): 2.5 min on 16 vCPUs (AMD EPYC)."]}}